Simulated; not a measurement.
{"formula": "La3NiPd3", "space_group": "Imm2", "property": "orbital make-up of the electronic states", "method": {"name": "r²SCAN, with Löwdin's projections of the states", "program": "our DFT code", "known_error": "In our tests on 61 crystals, our DFT code and VASP agreed within 0.05 eV on a centre and 1 point on a share nine times in ten, but another choice of orbitals often changes a share by 10 to 60% of itself, and typically moves a centre by 0.1 eV, or by 0.3 for an early metal's d and 0.7 for a metal's p."}, "notes": ["Our DFT code projects the states on free atoms' orbitals, made orthogonal by Löwdin's method, and our own script averages over energy, so counts and shares are approximate.", "A shell's centre is the mean energy of the middle 80% of its filled states, over all its element's atoms, and its marks are the means around their 10% and 90% points. Its count includes its share of the bonds, so a formally empty shell has one too.", "Energies are from the Fermi level, and states are counted down to −12 eV, or −17 for La 5d. A shell may have gaps between its marks, so its centre is a mean and needn't be a level. Weight in a distant band can pull a mark far out, and the centre too.", "Densities of states are of both spins, and are converged to about 5%, except beside narrow peaks and in dips. Those at the Fermi level are averaged over about 0.1 eV, so beside a steep edge they take in its tail.", "The rest of the states lies in shells that aren't named, such as most elements' outer s, or in no orbital, as between the atoms. Most metals' empty p shells aren't projected on, so their neighbours' counts and shares take in part of that weight.", "The d shell of La is wide enough to take in part of the neighbours' states, so its weight in the filled states and at the Fermi level can be too high.", "The f shell of La is empty in the free atom, so its count is mixed in from other states, and its weight in the filled states and at the Fermi level depends much on the projection."], "structure": {"cell": {"a": 4.014, "b": 4.406, "c": 18.683}, "sites": [["La", "2a", 0, 0, 0], ["La", "2a", 0, 0, 0.3592], ["La", "2b", 0, 0.5, 0.1756], ["Ni", "2b", 0, 0.5, 0.6061], ["Pd", "2a", 0, 0, 0.5317], ["Pd", "2a", 0, 0, 0.8323], ["Pd", "2b", 0, 0.5, 0.7385]], "relaxed_in": "r²SCAN", "starting_structure": "a calculated one from the Alexandria database"}, "values": {"filled_shells": {"La 5d": {"electrons_per_atom": 2.1, "centre_eV": -2.24, "lower_mark_eV": -4.1, "upper_mark_eV": -0.2}, "La 4f": {"electrons_per_atom": 0.2, "centre_eV": -2.16, "lower_mark_eV": -3.9, "upper_mark_eV": -0.3}, "Ni 3d": {"electrons_per_atom": 8.9, "centre_eV": -1.54, "lower_mark_eV": -3.0, "upper_mark_eV": -0.9}, "Pd 4d": {"electrons_per_atom": 9.2, "centre_eV": -3.35, "lower_mark_eV": -4.1, "upper_mark_eV": -2.2}}, "states_at_the_fermi_level_per_eV_per_atom": 0.69, "mean_states_per_eV_per_atom_in_ranges_from_the_fermi_level": {"−1.5 to 0 eV": 0.99, "−0.3 to 0 eV": 0.74, "0 to 0.3 eV": 0.68, "0 to 1.5 eV": 0.96}, "shares_at_the_fermi_level_percent": {"La 5d": 53, "Ni 3d": 11, "Pd 4d": 10, "La 4f": 5, "the rest": 22}, "states_at_the_fermi_level_per_eV_per_atom_of_its_element": {"La 5d": 0.85, "La 4f": 0.073, "Ni 3d": 0.51, "Pd 4d": 0.16}}, "ground_state": {"method": "r²SCAN", "program": "our DFT code", "energy_above_hull_meV_per_atom": 47, "magnetic_order": "none"}, "notes_on_the_results": {"notes": ["Within 1.5 eV of the Fermi level the density of states, per eV and atom and averaged over about 0.1 eV, is highest (2.49) at −1.40 eV. It stays above half of that from −1.63 to −1.07 eV, which reaches beyond those 1.5 eV. Within 1.5 eV of the Fermi level it is lowest (0.34) at −0.80 eV."]}, "run_times": {"this_property": ["Our DFT code, r²SCAN single point with density of states (7 atoms, 9×9×9 k-mesh, 17×17×17 k-mesh for the density of states): 70 s on 16 vCPUs (AMD EPYC)."]}}